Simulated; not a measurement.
{"formula": "CoRh2Ir", "space_group": "I4/mmm", "property": "magnetocrystalline anisotropy and orbital moments", "method": {"name": "r²SCAN with spin–orbit coupling, in the projected form, by second variation, summed by tetrahedra", "program": "dft", "known_error": "On 20 ferromagnetic metals in our tests, given their measured structures and orders, it had the measured easy direction for 16 and the anisotropy constant within a factor of two for 10, but another order can reverse its sign. r²SCAN has no unique form for spins that can tilt. On 60 random magnets with small cells, in the DFT code but with smearing, older PAW data and coarser k-meshes, the spin–orbit part in its multicollinear form, which we trust less, differed from the projected form's by a median of 21%, and had the other sign for 6. In the projected form, second variation came within 10% of self-consistent runs for 56 of the 58 of those that had both."}, "notes": ["In the calculated order, spins are opposed in half of the Co–Co pairs at 3.76 Å and in half at 4.61 Å. The real crystal's pattern can be another.", "With so heavy an element, second variation can be a third off a self-consistent result.", "The anisotropy is for 0 K, and includes the dipolar energy. We haven't tested the orbital moments against measurements.", "The remaining notes are on the crystal's structure and ground state.", "r²SCAN puts the magnetic metals Cr, Fe and Co too low in energy beside many of their compounds, so one that has been made can seem unstable, most of all where that element is among its competing phases.", "r²SCAN can give a metal moments that are too large, or that the real one lacks, and can choose the wrong order."], "caution": "The crystal's structure or ground state is in some doubt; see the notes after the results.", "values": {"anisotropy_constant_MJ_per_m3": -5.65, "anisotropy_energy_meV_per_magnetic_atom": -1.9, "easy_plane_at_right_angles_to": "[014]", "direction_is_clear_of_the_k_point_error": true, "orbital_moments_μB": {"spins along [014]": {"Co": 0.068, "Rh": 0.006}, "spins along a": {"Co": 0.087, "Rh": 0.005}}}, "structure": {"cell": {"a": 3.756, "c": 7.524}, "sites": [["Co", "2a", 0, 0, 0], ["Rh", "4d", 0, 0.5, 0.25], ["Ir", "2b", 0, 0, 0.5]], "relaxed_in": "r²SCAN", "starting_structure": "a calculated one from the Alexandria database"}, "ground_state": {"method": "r²SCAN", "program": "dft", "energy_above_hull_meV_per_atom": 41, "magnetic_order": "antiferromagnetic"}, "notes_on_the_results": {"notes": ["Spin–orbit coupling is added to the collinear state by second variation. In r²SCAN the spin moments within atomic spheres are Co ±2.11, Rh ±0.11 μB.", "The spins lie in the plane at right angles to [014]. Along [014] they cost 1.87 meV per magnetic atom more, so K = −5.65 MJ/m³, to within about 0.36 from the k-points and how they are summed. Within the plane, a is easier than [0 1 −0.06] by 0.28 meV per magnetic atom. The order has less symmetry than the crystal, and this is for the domain whose spins are reversed by the shortest step along b and kept by that along a.", "In meV per magnetic atom, the energy along a less that along [014] is made of −1.63 from spin–orbit coupling in second variation with smearing, −0.24 from removing the smearing and +0.00 from the dipolar fields between the atoms (without a sample's shape). Half the change in each element's spin–orbit energy is Co −0.21, Rh −0.04, Ir −1.33. That splits what two elements cause together equally between them, and would add up to the first part if second order were exact.", "Orbital moments are means over a site's atoms, projected on orthogonalised (Löwdin) atomic orbitals, in second variation, and positive where parallel to the atom's spin.", "The dipolar part is summed over the spin density of the run without spin–orbit coupling. It leaves out each atom's field on itself, taking an atom to be all the points that lie nearest to it.", "In its projected form, r²SCAN sees the spin density only along the direction that is being tested, so a tilt of the spins away from that direction has no exchange field.", "The finest k-mesh has 10,800 points. The directions' energies are summed on it by tetrahedra, which have no smearing but converge more slowly with the k-mesh. The density, the spin and orbital moments and the elements' shares have a Gaussian smearing of 0.1 eV. The PAW data and the cutoff, of 627 eV, are the defaults of the DFT code.", "The remaining notes are on the crystal's structure and ground state.", "In its magnetic order, a distortion strains the crystal by up to 0.3% and shifts atoms by up to 0.01 Å, which is averaged out in the structure that is given."]}, "run_times": {"this_property": ["r²SCAN single point (8 atoms, 400 k-points, spin-polarised): 54 s on 8 vCPUs (Intel Xeon).", "NumPy and SciPy, dipolar sum over the spin density: 4 s on 8 vCPUs (Intel Xeon).", "r²SCAN single point with force-theorem magnetic anisotropy, continued from the converged state, 2 runs (8 atoms, 400 k-points, spin-polarised): 5.8 min (3,200-point k-mesh for the non-self-consistent bands) and 19 min (10,800-point k-mesh for the non-self-consistent bands) on 8 vCPUs (Intel Xeon).", "Together these used 3.5 vCPU-hours."]}}